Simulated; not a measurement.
{"material": "amorphous Ti₅₀Cu₅₀", "nominal_atomic_percent": {"Cu": 50, "Ti": 50}, "how_its_cells_were_made": "The learned potential PET-MAD-S 1.6 cooled 6 melts of about 100 atoms (starting temperature 1300 to 1700 K) at 10 to 14 K/ps, with its pressure corrected to DFT's, to 45% of their starting temperature, and then to 300 K in a few ps. VASP, in r²SCAN at one k-point, without spin, then relaxed each glass's atoms and volume at 0 K. So fast a quench leaves more disorder than a real glass has, and the composition may really crystallise or unmix.", "cell": "Number 4 of 5. One cell's values scatter about the glass's.", "atoms_in_the_cell": {"Cu": 50, "Ti": 50}, "structure": {"method": "A learned potential's quench, relaxed in r²SCAN by VASP.", "cubic_cell_side_angstrom": 11.288, "positions_angstrom": {"Cu": [[3.95, 4.4, 5.44], [7.94, 0.23, 1.02], [8.65, 10.64, 10.05], [7.89, 3.43, 6.48], [8.4, 1.94, 10.67], [2.25, 6.52, 5.76], [7.18, 5.0, 1.44], [8.13, 1.65, 4.78], [2.75, 3.89, 2.0], [3.27, 2.13, 6.45], [5.09, 0.74, 7.39], [6.88, 11.25, 5.85], [9.71, 1.8, 6.75], [6.59, 7.7, 1.46], [8.12, 10.72, 3.36], [4.74, 7.04, 4.97], [10.15, 8.82, 3.98], [8.96, 8.18, 10.46], [6.94, 2.6, 1.35], [6.03, 10.13, 1.6], [3.32, 5.82, 3.44], [8.83, 6.66, 0.99], [6.66, 10.52, 8.47], [10.82, 7.44, 2.09], [8.84, 4.6, 10.84], [5.49, 7.84, 8.74], [1.7, 8.42, 10.27], [9.0, 3.45, 8.73], [8.15, 9.3, 5.36], [10.88, 9.28, 0.05], [10.7, 10.61, 2.44], [0.79, 5.31, 2.73], [0.12, 11.17, 7.16], [10.45, 2.84, 0.19], [1.55, 7.6, 3.52], [6.5, 9.26, 10.67], [1.86, 0.4, 1.51], [3.85, 10.7, 2.79], [6.89, 7.34, 6.06], [8.96, 10.67, 7.4], [0.93, 4.35, 0.52], [8.69, 5.52, 5.73], [1.3, 1.94, 8.16], [6.22, 5.05, 5.53], [1.49, 1.98, 10.87], [4.78, 5.48, 0.91], [4.83, 5.63, 9.63], [2.35, 6.14, 9.63], [5.88, 6.16, 3.16], [4.45, 0.03, 5.07]], "Ti": [[10.32, 1.14, 9.1], [1.46, 10.88, 4.0], [0.64, 6.54, 7.82], [7.37, 1.58, 8.17], [10.82, 4.21, 6.87], [6.07, 0.76, 10.63], [0.64, 8.93, 5.9], [8.25, 7.02, 3.6], [2.66, 8.37, 7.82], [5.98, 9.26, 4.0], [11.2, 6.69, 10.84], [9.83, 4.6, 2.03], [9.51, 6.1, 8.8], [0.85, 1.81, 5.49], [10.03, 11.22, 4.98], [3.21, 1.87, 3.76], [6.97, 6.54, 10.55], [7.12, 5.46, 7.95], [4.05, 1.95, 0.94], [7.64, 3.97, 3.76], [9.19, 1.86, 2.47], [2.61, 10.95, 6.9], [6.0, 1.03, 3.04], [1.51, 10.82, 9.64], [2.38, 4.25, 7.61], [10.14, 3.47, 4.49], [5.15, 3.51, 7.96], [3.22, 8.93, 4.88], [5.08, 3.73, 2.95], [5.67, 2.43, 5.46], [10.73, 9.02, 8.73], [10.91, 6.32, 4.71], [3.62, 1.5, 9.3], [2.35, 6.39, 1.07], [9.66, 7.73, 6.54], [6.35, 3.59, 10.39], [5.2, 9.33, 6.66], [1.64, 9.1, 1.51], [0.27, 4.07, 9.44], [7.84, 8.38, 8.29], [1.59, 4.15, 4.73], [4.42, 6.23, 7.28], [4.22, 8.13, 2.22], [3.22, 3.97, 10.39], [4.18, 10.1, 9.11], [0.65, 2.36, 2.58], [8.69, 9.18, 1.45], [10.75, 0.44, 0.33], [4.09, 7.93, 10.89], [3.82, 10.61, 0.28]]}}, "density": {"method": "The volume that VASP's r²SCAN gave after the learned potential's quench.", "known_error": "Against 31 measured amorphous metals it was 3% high on average, and its root-mean-square error in a change was 9%.", "g_per_cm3": 6.43}, "resistivity": {"method": "Calculated by the Kubo–Greenwood formula, in r²SCAN without spin, by our plane-wave PAW DFT code, at 500 eV on a shifted 3×3×3 mesh. The formula's delta function is broadened to a half-width of 0.1 eV at 1/e of its height. The conductivity is averaged over the axes. The structure is VASP's relaxed one, with no thermal motion, so the temperature enters only by the Fermi function. Spin–orbit coupling, localisation beyond the cell, and a real sample's impurities, voids and surfaces are left out.", "known_error": "It narrowly missed our bar on 93 measured amorphous metals with under 40% of Mn, Fe and Co. It was about 10% low on average, and the root-mean-square error of the logarithm was 26% (32% among films), against 53% for one constant. By a split made afterwards, the 71 that are based on transition metals give 21% against 28%, with 83% of clearly different pairs in the right order, where our bar is 85%. All ten that measure over 300 µΩ cm came out at 0.4 to 0.7 of that. Only one of the 93 held nitrogen, and none was a boride or phosphide of an early transition metal.", "cautions": ["Some of these results are doubtful; see the notes after them."], "at_300_k_microohm_cm": 188.0, "at_other_broadenings_microohm_cm": {"0.05 eV": 199.0, "0.2 eV": 179.0, "0.4 eV": 169.0}, "notes_on_the_results": {"cautions": ["In this cell, the program found no broadening at which the conductivity is level at 300 K.", "Among the checked alloys that were calculated at 100 to 200 µΩ cm, one constant did as well as this method (22%), so a small difference from another such alloy may not be real."]}}, "density_of_states": {"method": "Our sums over the same levels, in r²SCAN without spin, by our plane-wave PAW DFT code, each broadened by exp(−x²/s²) with s = 0.15 eV, and counting both spins.", "known_error": "It wasn't checked against measurements. A measured Sommerfeld coefficient is larger than the bare one, by the electrons' coupling to vibrations and spins.", "at_the_fermi_level_per_ev_and_atom": 0.88}, "run_times": ["r²SCAN ground state and Kubo–Greenwood sums in our DFT code (100 atoms): 279 s on 16 vCPUs (AMD EPYC)."]}